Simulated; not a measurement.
{"material": "amorphous SiO₂/largely crystalline HfO₂ with an oxide layer of 50% Al and 50% Dy, at 3.6×10¹⁴ cations/cm²", "family": "thinner and thicker dipole layers between amorphous silica and largely crystalline hafnia", "design": {"dopant": "Al", "codopant": "Dy", "share": 50, "cations": 4}, "added_cations_1e14_per_cm2": {"Al": 1.81, "Dy": 1.81}, "method": "Learned potentials made this structure. NEP89 quenched the two films, and PET-MAD relaxed them, and then, with every mass set to 25 u, melted the middle of the stack at 5000 K, held it at 3200 K for 4.5 ps, cooled it to 1400 K in 9 ps and then to 100 K, and relaxed it. r²SCAN in our DFT code at 500 eV (PAW, Γ point, dipole correction) then relaxed it for up to 12 steps, towards 0.12 eV/Å. Atoms tagged 0 stayed where the potentials put them, and those tagged 2 moved as one body. The undoped stacks' and crystalline oxides' values were calculated beforehand in our DFT code, with the same PAW files. A threshold shift is the vacuum step of a blank, which is the same stack with a layer of HfO₂, less this stack's. The learned potential is poor for open 4f shells, so it melted Y in place of Dy, and only the DFT relaxation tells the two apart. There Dy is trivalent, with its 4f electrons held in the core, so their levels are left out of the gap. The blank's layer has as many cations as this one. What HSE06 adds to the blank is taken from a blank with eight. No cell was tested for whether bonds still join the silica to the hafnia.", "check_against_measurements": "At this dose the method failed its check. With La, Al and Y, mean shifts from the blank were 0.165 V off, where predicting no shift gives 0.166, though the three came out in the measured order. From the stack with no layer, which wasn't the check's zero, they were 0.05 V off. The measured values were interpolated or scaled from other doses, and the other elements and quantities are unchecked at this one. Measured with Al alone, in other stacks: +40 mV for each 10¹⁴/cm² (Suarez-Segovia et al., IEEE Electron Device Letters), and +0.12 V for 0.56 nm of its oxide (Zheng et al., IEEE Transactions on Electron Devices, 2022). Measured with Dy alone, in other stacks: about −0.25 V from a 1 nm cap, of which an unknown share reached the interface (Van Elshocht et al., Journal of Vacuum Science and Technology B 27, 209, 2009).", "limits": "There is no silicon channel, gate metal or fixed charge, and the layer was put at the interface by hand. The potentials have no explicit long-range electrostatics. PET-MAD's energies favour large dipoles more than r²SCAN's do, so it probably exaggerates differences between layers. The slab's free faces can set its gap. The melt's height is fixed by an assumed volume for each oxide, which the added thickness mostly repeats.", "note": "This is one small glass. Its step scatters from glass to glass by 0.6 to 1.2 V, depending on the layer, so only the mean of many is a prediction. A state's shares are as our DFT code divides it among the atoms, and another division would give other shares.", "caution": "Some of these results are doubtful; see the notes after them.", "zero_of_the_shifts": "The blank only adds HfO₂ to HfO₂, which should shift nothing, yet its vacuum step lies 0.21 ± 0.05 V from that of the stack with no layer, for an unknown cause. So the zero of these shifts is unsure by about that much, and those from the blank were mostly more negative than the measured ones. This layer's mean shift is negative from the blank and positive from the stack with no layer, so the calculation doesn't show which way it moves a threshold.", "threshold_shift_of_all_cells_V": {"mean": -0.112, "standard_error": 0.088, "cells": 124, "mean_from_the_stack_with_no_layer": 0.103}, "r2SCAN": {"vacuum_step_hafnia_less_silica_eV": -1.37, "slab_gap_eV": 4.211, "highest_filled_state_shares": {"O": 0.95, "Si": 0.0, "Hf": 0.04, "Al": 0.01, "Dy": 0.01}, "lowest_empty_state_shares": {"O": 0.38, "Si": 0.0, "Hf": 0.61, "Al": 0.0, "Dy": 0.0}, "threshold_shift_V": -0.004, "largest_force_left_eV_per_angstrom": 0.115, "dopants": {"Al": {"effective_coordination_number": 3.73, "oxygen_bond_angstrom": 1.755, "share_of_its_oxygens_on_Si": 0.5, "share_of_its_oxygens_on_Hf": 0.62}, "Dy": {"effective_coordination_number": 5.26, "oxygen_bond_angstrom": 2.234, "share_of_its_oxygens_on_Si": 0.1, "share_of_its_oxygens_on_Hf": 1.0}}, "Si_O_Si_bridges": 45, "oxygens_on_one_Si": 6, "O_O_bonds": 0}, "structure_from_the_learned_potentials": {"cell_angstrom": [10.5, 10.5, 28.0], "elements": "O O O O Si O Si O O O O O Si O O Si Si Si O Si Si O O O Si O Si O O Si O O O Si O O O O O Si Si O O Si O O O O O Si Si O O O O O O Si Si O Si O O O Si Si O O Si O O Si O Hf Hf O O O O O O O O O O O O Hf O O Hf Hf O O O Hf Hf O O Hf O Hf Hf O Hf Hf Hf Hf O O Hf O Hf O O O O O O O O O O Hf O O O O Hf Hf Hf Hf O O O O Hf O Hf O O Hf O O O O O Al O O Dy Dy Al O", "tags": "0100111100100001010001101111000100100000111011001000101111110001101011012121122222111221122212221112111211211122221211112111212221121222222121111111111111", "positions_angstrom": [[7.958, 3.794, 7.796], [6.322, 8.399, 10.074], [5.118, 6.359, 5.496], [9.864, 5.05, 6.246], [2.905, 9.632, 9.781], [0.939, 2.824, 10.01], [3.297, 4.37, 11.055], [6.141, 1.061, 12.389], [9.252, 0.925, 7.948], [0.346, 1.408, 5.815], [4.792, 4.491, 11.668], [6.62, 9.999, 7.81], [1.799, 3.466, 8.759], [5.679, 4.941, 7.585], [5.818, 0.955, 5.637], [10.478, 8.101, 13.68], [1.825, 1.175, 6.492], [5.75, 0.566, 13.923], [1.164, 7.209, 6.703], [4.845, 2.131, 6.188], [5.746, 4.946, 5.952], [6.177, 3.313, 9.794], [7.338, 3.289, 11.898], [1.703, 10.051, 6.498], [1.768, 1.91, 11.102], [6.755, 1.204, 15.082], [7.03, 7.196, 10.941], [6.731, 5.672, 10.463], [5.318, 7.782, 7.826], [0.31, 5.913, 7.277], [3.46, 8.271, 6.151], [2.719, 3.032, 11.814], [8.858, 8.914, 8.977], [5.643, 9.071, 8.759], [2.823, 8.507, 10.991], [2.117, 8.838, 8.577], [7.311, 4.863, 5.488], [4.976, 3.59, 5.436], [1.847, 2.175, 7.78], [2.095, 8.552, 6.978], [9.625, 7.576, 9.547], [10.187, 9.613, 13.086], [7.722, 0.902, 10.187], [9.296, 1.217, 6.318], [2.307, 9.369, 16.798], [3.2, 3.956, 9.461], [4.357, 10.012, 9.077], [9.771, 6.56, 8.303], [8.651, 7.218, 10.778], [6.4, 3.652, 8.269], [5.002, 7.804, 6.226], [8.697, 2.614, 5.742], [0.621, 7.505, 10.129], [8.28, 0.032, 5.769], [10.038, 0.05, 10.522], [8.772, 1.271, 12.592], [0.914, 7.316, 12.611], [8.901, 0.061, 9.314], [7.441, 1.634, 11.645], [4.261, 1.106, 14.268], [6.719, 10.214, 6.173], [3.318, 1.574, 5.914], [5.481, 2.404, 7.698], [0.849, 1.362, 12.32], [10.088, 0.381, 12.115], [8.514, 4.124, 6.3], [2.416, 0.588, 10.361], [6.064, 8.851, 5.548], [6.274, 4.261, 11.078], [6.606, 7.29, 12.453], [1.253, 4.799, 8.01], [1.758, 7.262, 11.246], [6.355, 2.44, 20.74], [6.178, 7.775, 17.235], [7.82, 2.438, 22.133], [4.743, 2.169, 16.816], [9.957, 4.221, 18.574], [1.102, 5.941, 20.743], [1.103, 9.445, 20.74], [1.105, 2.444, 20.75], [9.078, 9.454, 20.542], [3.866, 7.694, 22.499], [7.706, 0.69, 18.68], [2.114, 2.56, 16.019], [4.487, 4.016, 15.144], [6.672, 4.186, 22.562], [3.829, 9.455, 20.544], [0.885, 4.09, 16.743], [7.452, 5.547, 17.23], [3.865, 4.192, 22.51], [5.242, 7.689, 21.034], [7.825, 5.937, 22.132], [2.454, 7.622, 18.567], [1.428, 7.693, 22.552], [9.081, 2.441, 20.551], [5.236, 0.691, 21.032], [5.808, 4.237, 16.562], [4.998, 9.462, 16.971], [6.846, 7.202, 15.349], [10.486, 0.694, 21.035], [5.046, 0.715, 18.918], [8.483, 5.892, 15.35], [3.569, 9.402, 18.396], [6.678, 7.688, 22.558], [3.435, 5.854, 18.351], [6.284, 0.653, 17.205], [7.825, 9.442, 22.129], [3.638, 2.42, 18.516], [7.656, 7.73, 18.678], [10.228, 0.746, 18.893], [2.575, 5.941, 22.129], [6.352, 9.44, 20.744], [2.573, 2.442, 22.137], [9.112, 4.192, 22.506], [2.329, 3.97, 18.393], [1.421, 0.691, 22.561], [8.934, 7.499, 13.931], [4.841, 6.072, 16.944], [7.442, 9.476, 16.896], [7.239, 4.341, 14.968], [9.112, 0.69, 22.507], [10.253, 7.702, 18.917], [4.958, 4.138, 18.757], [8.904, 6.14, 18.497], [6.669, 0.691, 22.558], [10.166, 9.428, 16.958], [3.863, 0.694, 22.506], [1.424, 4.195, 22.564], [10.49, 7.694, 21.03], [8.925, 2.304, 18.433], [8.843, 9.451, 18.407], [10.489, 4.19, 21.038], [4.952, 7.724, 18.926], [9.079, 5.943, 20.546], [9.117, 7.695, 22.499], [3.832, 5.938, 20.546], [2.574, 9.445, 22.127], [3.83, 2.446, 20.552], [5.237, 4.187, 21.037], [9.767, 6.546, 16.743], [6.353, 5.936, 20.747], [1.002, 7.805, 17.001], [1.853, 5.836, 16.815], [7.356, 2.696, 17.148], [0.813, 8.016, 15.008], [9.983, 2.225, 16.692], [9.962, 4.4, 15.235], [3.774, 2.455, 15.276], [6.1, 9.51, 13.956], [2.51, 5.803, 11.212], [8.475, 2.622, 15.03], [1.047, 0.608, 16.968], [7.064, 8.104, 13.879], [2.51, 0.767, 18.542]]}, "structure_after_r2SCAN": {"cell_angstrom": [10.5, 10.5, 28.0], "elements": "O O O O Si O Si O O O O O Si O O Si Si Si O Si Si O O O Si O Si O O Si O O O Si O O O O O Si Si O O Si O O O O O Si Si O O O O O O Si Si O Si O O O Si Si O O Si O O Si O Hf Hf O O O O O O O O O O O O Hf O O Hf Hf O O O Hf Hf O O Hf O Hf Hf O Hf Hf Hf Hf O O Hf O Hf O O O O O O O O O O Hf O O O O Hf Hf Hf Hf O O O O Hf O Hf O O Hf O O O O O Al O O Dy Dy Al O", "tags": "0100111100100001010001101111000100100000111011001000101111110001101011012121122222111221122212221112111211211122221211112111212221121222222121111111111111", "positions_angstrom": [[7.958, 3.794, 7.796], [6.333, 8.414, 10.073], [5.118, 6.359, 5.496], [9.864, 5.05, 6.246], [2.911, 9.636, 9.775], [0.952, 2.839, 10.019], [3.336, 4.379, 11.017], [6.232, 1.125, 12.379], [9.252, 0.925, 7.948], [0.346, 1.408, 5.815], [4.827, 4.516, 11.622], [6.62, 9.999, 7.81], [1.799, 3.466, 8.759], [5.679, 4.941, 7.585], [5.818, 0.955, 5.637], [10.6, 8.151, 13.655], [1.825, 1.175, 6.492], [5.906, 0.63, 13.924], [1.164, 7.209, 6.703], [4.845, 2.131, 6.188], [5.746, 4.946, 5.952], [6.204, 3.325, 9.793], [7.411, 3.346, 11.865], [1.703, 10.051, 6.498], [1.815, 1.924, 11.087], [6.932, 1.286, 15.052], [7.058, 7.222, 10.943], [6.759, 5.706, 10.444], [5.318, 7.782, 7.826], [0.31, 5.913, 7.277], [3.46, 8.271, 6.151], [2.784, 3.034, 11.783], [8.858, 8.914, 8.977], [5.643, 9.071, 8.759], [2.859, 8.507, 10.969], [2.117, 8.838, 8.577], [7.311, 4.863, 5.488], [4.976, 3.59, 5.436], [1.847, 2.175, 7.78], [2.095, 8.552, 6.978], [9.638, 7.58, 9.548], [10.257, 9.639, 13.039], [7.764, 0.928, 10.175], [9.296, 1.217, 6.318], [2.518, 9.465, 16.767], [3.219, 3.943, 9.428], [4.357, 10.012, 9.077], [9.771, 6.56, 8.303], [8.679, 7.241, 10.79], [6.4, 3.652, 8.269], [5.002, 7.804, 6.226], [8.697, 2.614, 5.742], [0.635, 7.522, 10.122], [8.28, 0.032, 5.769], [10.085, 0.063, 10.493], [8.849, 1.319, 12.554], [0.992, 7.312, 12.598], [8.921, 0.064, 9.314], [7.519, 1.695, 11.624], [4.425, 1.166, 14.295], [6.719, 10.214, 6.173], [3.318, 1.574, 5.914], [5.481, 2.404, 7.698], [0.905, 1.387, 12.311], [10.144, 0.409, 12.083], [8.514, 4.124, 6.3], [2.424, 0.596, 10.334], [6.064, 8.851, 5.548], [6.321, 4.292, 11.062], [6.673, 7.319, 12.465], [1.253, 4.799, 8.01], [1.798, 7.261, 11.214], [6.574, 2.548, 20.708], [6.39, 7.875, 17.218], [8.039, 2.545, 22.1], [4.955, 2.28, 16.787], [10.184, 4.319, 18.547], [1.321, 6.048, 20.711], [1.322, 9.552, 20.708], [1.324, 2.551, 20.718], [9.297, 9.561, 20.51], [4.085, 7.802, 22.467], [7.929, 0.792, 18.636], [2.31, 2.683, 15.983], [4.695, 4.106, 15.105], [6.892, 4.293, 22.53], [4.048, 9.562, 20.511], [1.085, 4.202, 16.72], [7.674, 5.612, 17.218], [4.084, 4.3, 22.477], [5.461, 7.796, 21.001], [8.044, 6.045, 22.099], [2.666, 7.725, 18.535], [1.647, 7.801, 22.52], [9.3, 2.549, 20.518], [5.455, 0.798, 21.0], [6.012, 4.335, 16.523], [5.208, 9.56, 16.94], [7.021, 7.263, 15.342], [10.706, 0.801, 21.002], [5.269, 0.827, 18.884], [8.68, 5.967, 15.335], [3.781, 9.505, 18.364], [6.897, 7.796, 22.526], [3.643, 5.956, 18.322], [6.5, 0.748, 17.175], [8.044, 9.55, 22.097], [3.862, 2.527, 18.494], [7.874, 7.825, 18.644], [10.453, 0.856, 18.856], [2.794, 6.048, 22.097], [6.571, 9.547, 20.711], [2.792, 2.549, 22.105], [9.331, 4.3, 22.474], [2.544, 4.065, 18.357], [1.64, 0.798, 22.529], [9.067, 7.537, 13.896], [5.053, 6.164, 16.933], [7.656, 9.572, 16.869], [7.447, 4.419, 14.942], [9.331, 0.797, 22.475], [10.471, 7.804, 18.877], [5.176, 4.236, 18.735], [9.121, 6.242, 18.467], [6.888, 0.798, 22.526], [10.381, 9.545, 16.928], [4.082, 0.801, 22.473], [1.643, 4.302, 22.532], [10.709, 7.801, 20.998], [9.145, 2.402, 18.405], [9.06, 9.552, 18.376], [10.708, 4.298, 21.006], [5.162, 7.829, 18.895], [9.298, 6.051, 20.514], [9.336, 7.802, 22.467], [4.051, 6.046, 20.514], [2.793, 9.553, 22.095], [4.049, 2.553, 20.519], [5.456, 4.294, 21.005], [9.973, 6.644, 16.709], [6.572, 6.044, 20.715], [1.209, 7.908, 16.96], [2.062, 5.941, 16.785], [7.573, 2.791, 17.109], [0.966, 8.132, 14.967], [10.184, 2.321, 16.659], [10.152, 4.489, 15.221], [3.968, 2.552, 15.26], [6.269, 9.577, 13.944], [2.536, 5.801, 11.151], [8.671, 2.697, 15.036], [1.268, 0.723, 16.946], [7.193, 8.147, 13.862], [2.734, 0.874, 18.509]]}, "notes_on_the_results": {"known_limit": "Where our DFT code holds a lanthanide's 4f shell in the core, it uses pslibrary's PAW files with an added f projector. That projector was set by agreement with VASP, so a repeat in VASP isn't wholly independent. "}, "run_times": ["melt and quench of 2 cells with the learned potential PET-MAD, 64 runs (154 atoms): 1,965 to 4,939 s each on 4 vCPUs (AMD EPYC, Intel Xeon).", "r²SCAN relaxation in our DFT code, 126 runs (154 atoms): 100 to 594 s each on 16 vCPUs (AMD EPYC, Intel Xeon).", "HSE06 single point in our DFT code, 4 runs (154 atoms): 413 to 609 s each on 16 vCPUs (AMD EPYC)."]}